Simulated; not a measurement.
{"material": "amorphous SiO₂/largely crystalline HfO₂ with an oxide layer of 75% Ge and 25% Ba", "family": "dipole layers between amorphous silica and largely crystalline hafnia", "design": {"dopant": "Ba", "codopant": "Ge", "share": 75}, "added_cations_1e14_per_cm2": {"Ba": 1.81, "Ge": 5.44}, "method": "Learned potentials made this structure. NEP89 quenched the two films, and PET-MAD relaxed them, and then, with every mass set to 25 u, melted the middle of the stack at 5000 K, held it at 3200 K for 4.5 ps, cooled it to 1400 K in 9 ps and then to 100 K, and relaxed it. r²SCAN at 500 eV (PAW, Γ point, dipole correction) then relaxed it for up to 12 steps, towards 0.12 eV/Å. Atoms tagged 0 stayed where the potentials put them, and those tagged 2 moved as one body. The undoped stacks' and crystalline oxides' values were calculated beforehand in the DFT code, with the same PAW files. A threshold shift is the vacuum step of a blank, which is the same stack with a layer of HfO₂, less this stack's.", "check_against_measurements": "This method missed its check: for six elements, differences between mean shifts were 0.32 V off, where 0.25 was allowed and predicting no change gives 0.44. That supports a large change's direction, and not its size. The other quantities are unchecked. No measured shift was compared for Ba. No measured shift was compared for Ge.", "limits": "There is no silicon channel, gate metal or fixed charge, and the layer was put at the interface by hand. The potentials have no explicit long-range electrostatics. PET-MAD's energies favour large dipoles more than r²SCAN's do, so it probably exaggerates differences between layers. The slab's free faces can set its gap. The melt's height is fixed by an assumed volume for each oxide, which the added thickness mostly repeats.", "note": "This is one small glass. Its step scatters from glass to glass by 0.6 to 1.2 V, depending on the layer, so only the mean of many is a prediction. A state's shares are as the DFT code divides it among the atoms, and another division would give other shares.", "zero_of_the_shifts": "The blank only adds HfO₂ to HfO₂, which should shift nothing, yet its vacuum step lies 0.26 ± 0.05 V from that of the stack with no layer, for an unknown cause. So the zero of these shifts is unsure by about that much, and those from the blank were mostly more negative than the measured ones.", "threshold_shift_of_all_cells_V": {"mean": -0.513, "standard_error": 0.077, "cells": 126, "mean_from_the_stack_with_no_layer": -0.243}, "r2SCAN": {"vacuum_step_hafnia_less_silica_eV": 0.153, "slab_gap_eV": 3.148, "highest_filled_state_shares": {"O": 0.96, "Si": 0.0, "Hf": 0.04, "Ge": 0.0, "Ba": 0.0}, "lowest_empty_state_shares": {"O": 0.54, "Si": 0.03, "Hf": 0.23, "Ge": 0.2, "Ba": 0.01}, "threshold_shift_V": -0.887, "largest_force_left_eV_per_angstrom": 0.086, "dopants": {"Ba": {"effective_coordination_number": 7.01, "oxygen_bond_angstrom": 2.772, "share_of_its_oxygens_on_Si": 0.47, "share_of_its_oxygens_on_Hf": 0.65}, "Ge": {"effective_coordination_number": 4.04, "oxygen_bond_angstrom": 1.773, "share_of_its_oxygens_on_Si": 0.15, "share_of_its_oxygens_on_Hf": 0.7}}, "Si_O_Si_bridges": 44, "oxygens_on_one_Si": 8, "O_O_bonds": 0}, "structure_from_the_learned_potentials": {"cell_angstrom": [10.5, 10.5, 29.0], "elements": "O O Si O O O O O O O Si O O O Si Si O O Si Si O O Si Si O O Si O Si Si O Si Si Si Si Si O Si Si O Si O Si O O O O O Si O O O O O O Si O O O O O O O Si O O Si O O O O O O Hf Hf Hf O O O Hf O O O O O Hf O O O Hf Hf Hf O O O Hf O O O O O Hf O O O O O O O Hf O O O O Hf O Hf O O Hf Hf O O O Hf O O O O O Hf O Hf Hf Hf Hf O Hf O O O Hf O Hf Ge O Ge Ge O O O Ba O O O O Ge O Ba O O Ge O O Ge O", "tags": "1010001011010010111101101000001110001111111110101111000010000010000101112211222121112211111212222121121221212212111112122111222222211112111222211111111111111111111111", "positions_angstrom": [[8.484, 8.702, 9.873], [10.096, 2.97, 5.927], [0.913, 10.308, 11.28], [10.276, 7.886, 8.05], [8.275, 9.634, 7.407], [0.673, 5.413, 7.168], [8.272, 5.023, 10.15], [6.567, 9.819, 5.262], [1.203, 6.328, 9.65], [8.941, 1.769, 12.436], [7.968, 6.648, 6.276], [5.968, 6.676, 13.855], [10.433, 0.871, 7.471], [6.603, 4.826, 8.268], [5.243, 8.097, 13.607], [10.237, 1.318, 5.917], [4.588, 4.021, 12.846], [10.401, 3.568, 13.381], [7.718, 1.528, 11.436], [2.397, 5.511, 10.396], [8.426, 7.992, 5.42], [3.402, 2.524, 11.056], [6.011, 3.848, 12.113], [3.906, 7.888, 7.826], [3.616, 6.482, 10.828], [9.047, 0.356, 5.292], [1.273, 0.52, 8.302], [5.052, 3.951, 6.446], [8.095, 9.594, 5.794], [8.754, 8.41, 8.358], [5.763, 4.275, 10.583], [4.805, 7.539, 10.586], [3.102, 2.799, 9.457], [2.573, 0.771, 5.762], [4.541, 2.48, 6.897], [5.128, 10.182, 5.927], [2.168, 9.582, 12.027], [10.336, 2.538, 12.138], [8.518, 9.143, 11.408], [8.174, 7.876, 12.328], [6.715, 5.309, 9.785], [5.137, 8.398, 11.94], [3.098, 3.528, 12.382], [2.826, 4.384, 9.31], [2.127, 4.705, 11.801], [2.347, 10.496, 7.198], [6.387, 2.23, 12.071], [4.578, 6.407, 7.677], [9.032, 3.624, 9.808], [10.267, 3.47, 10.824], [6.197, 6.786, 10.185], [8.065, 2.303, 10.043], [7.896, 7.128, 7.845], [5.435, 1.147, 6.609], [3.135, 2.264, 6.101], [9.962, 4.317, 6.889], [7.455, 10.424, 11.44], [4.354, 2.448, 8.504], [2.32, 7.533, 7.587], [6.473, 6.124, 5.919], [8.878, 5.3, 6.166], [1.109, 0.936, 5.082], [4.281, 8.446, 9.331], [0.96, 6.769, 8.062], [9.624, 3.639, 8.336], [4.681, 8.892, 6.812], [5.628, 5.337, 7.069], [1.853, 1.92, 8.934], [3.78, 10.468, 5.003], [10.001, 9.678, 11.731], [2.501, 2.666, 13.572], [1.035, 10.131, 9.647], [5.686, 5.66, 21.986], [6.941, 2.158, 23.568], [8.075, 5.98, 16.836], [9.599, 5.656, 19.405], [8.409, 5.662, 22.173], [5.687, 2.159, 21.986], [5.649, 0.409, 23.943], [2.435, 9.522, 20.119], [5.647, 7.415, 23.942], [4.068, 0.263, 20.279], [1.208, 0.71, 16.717], [8.566, 4.951, 14.996], [0.394, 3.911, 23.934], [9.525, 7.41, 22.461], [4.55, 5.714, 18.674], [0.753, 9.169, 18.754], [8.576, 2.082, 15.399], [3.405, 2.085, 19.37], [2.692, 2.03, 15.534], [6.943, 9.157, 23.568], [9.554, 0.314, 20.348], [3.161, 2.161, 22.182], [5.689, 9.156, 21.984], [9.523, 3.91, 22.46], [0.395, 0.41, 23.935], [9.374, 7.437, 20.39], [8.411, 9.16, 22.174], [9.567, 4.625, 17.633], [3.153, 9.376, 18.167], [4.273, 7.413, 22.472], [1.412, 8.351, 16.125], [8.09, 7.409, 23.991], [2.835, 3.911, 23.994], [9.306, 7.164, 17.906], [5.647, 3.913, 23.943], [1.598, 3.063, 18.739], [8.088, 3.91, 23.986], [1.686, 9.159, 23.568], [9.669, 3.838, 20.312], [0.393, 7.41, 23.935], [5.471, 2.93, 18.784], [6.488, 4.273, 16.821], [7.446, 9.333, 16.153], [4.655, 2.052, 15.049], [0.033, 2.062, 19.746], [0.437, 5.654, 21.978], [6.438, 0.446, 16.628], [1.687, 5.658, 23.566], [6.942, 5.66, 23.567], [3.395, 7.562, 20.365], [7.371, 5.584, 18.922], [6.746, 7.477, 16.659], [9.524, 0.411, 22.462], [3.159, 9.163, 22.182], [2.834, 0.411, 23.997], [3.159, 5.662, 22.18], [0.434, 2.158, 21.98], [8.09, 0.409, 23.989], [4.275, 0.411, 22.473], [1.733, 0.892, 19.925], [7.832, 6.345, 13.534], [9.317, 9.084, 19.281], [5.638, 2.187, 16.728], [4.275, 3.913, 22.471], [9.509, 1.625, 18.105], [1.125, 4.468, 17.17], [7.735, 9.389, 18.242], [0.436, 9.156, 21.98], [8.407, 2.16, 22.174], [1.688, 2.16, 23.566], [2.833, 7.411, 23.995], [2.954, 5.66, 19.913], [2.189, 9.025, 13.774], [0.674, 5.782, 15.696], [9.843, 1.223, 16.471], [5.93, 4.613, 18.486], [2.761, 3.848, 16.31], [0.781, 7.975, 13.701], [3.778, 1.624, 17.432], [4.543, 0.577, 12.846], [8.91, 7.427, 15.14], [3.63, 3.863, 20.397], [0.895, 1.361, 11.786], [0.369, 2.855, 15.909], [1.666, 9.6, 17.273], [7.279, 4.636, 12.683], [5.575, 8.311, 18.973], [3.666, 8.081, 14.006], [6.126, 9.236, 14.344], [9.496, 3.472, 14.871], [1.224, 5.741, 18.904], [2.546, 0.026, 14.571], [0.208, 7.376, 15.267], [9.331, 10.086, 16.034]]}, "structure_after_r2SCAN": {"cell_angstrom": [10.5, 10.5, 29.0], "elements": "O O Si O O O O O O O Si O O O Si Si O O Si Si O O Si Si O O Si O Si Si O Si Si Si Si Si O Si Si O Si O Si O O O O O Si O O O O O O Si O O O O O O O Si O O Si O O O O O O Hf Hf Hf O O O Hf O O O O O Hf O O O Hf Hf Hf O O O Hf O O O O O Hf O O O O O O O Hf O O O O Hf O Hf O O Hf Hf O O O Hf O O O O O Hf O Hf Hf Hf Hf O Hf O O O Hf O Hf Ge O Ge Ge O O O Ba O O O O Ge O Ba O O Ge O O Ge O", "tags": "1010001011010010111101101000001110001111111110101111000010000010000101112211222121112211111212222121121221212212111112122111222222211112111222211111111111111111111111", "positions_angstrom": [[8.457, 8.661, 9.867], [10.096, 2.97, 5.927], [0.828, 10.271, 11.281], [10.276, 7.886, 8.05], [8.275, 9.634, 7.407], [0.673, 5.413, 7.168], [8.223, 4.981, 10.16], [6.567, 9.819, 5.262], [1.18, 6.314, 9.643], [8.832, 1.714, 12.395], [7.968, 6.648, 6.276], [5.81, 6.612, 13.782], [10.433, 0.871, 7.471], [6.603, 4.826, 8.268], [5.083, 8.039, 13.594], [10.237, 1.318, 5.917], [4.511, 3.913, 12.858], [10.226, 3.509, 13.409], [7.625, 1.473, 11.378], [2.362, 5.488, 10.398], [8.426, 7.992, 5.42], [3.326, 2.489, 11.06], [5.919, 3.782, 12.089], [3.906, 7.888, 7.826], [3.582, 6.458, 10.808], [9.047, 0.356, 5.292], [1.273, 0.52, 8.302], [5.052, 3.951, 6.446], [8.095, 9.594, 5.794], [8.754, 8.41, 8.358], [5.682, 4.262, 10.568], [4.758, 7.529, 10.585], [3.09, 2.785, 9.462], [2.573, 0.771, 5.762], [4.541, 2.48, 6.897], [5.128, 10.182, 5.927], [2.054, 9.516, 12.03], [10.232, 2.49, 12.153], [8.437, 9.092, 11.408], [8.06, 7.828, 12.317], [6.668, 5.287, 9.801], [5.03, 8.389, 11.94], [2.997, 3.48, 12.398], [2.8, 4.366, 9.309], [2.08, 4.691, 11.799], [2.347, 10.496, 7.198], [6.283, 2.166, 11.994], [4.578, 6.407, 7.677], [8.99, 3.589, 9.8], [10.206, 3.427, 10.836], [6.154, 6.77, 10.193], [8.014, 2.264, 9.996], [7.896, 7.128, 7.845], [5.435, 1.147, 6.609], [3.135, 2.264, 6.101], [9.962, 4.317, 6.889], [7.37, 10.369, 11.391], [4.354, 2.448, 8.504], [2.32, 7.533, 7.587], [6.473, 6.124, 5.919], [8.878, 5.3, 6.166], [1.109, 0.936, 5.082], [4.263, 8.442, 9.324], [0.96, 6.769, 8.062], [9.624, 3.639, 8.336], [4.681, 8.892, 6.812], [5.628, 5.337, 7.069], [1.846, 1.921, 8.908], [3.78, 10.468, 5.003], [9.917, 9.635, 11.728], [2.345, 2.648, 13.578], [1.0, 10.136, 9.643], [5.126, 5.571, 22.038], [6.381, 2.069, 23.619], [7.735, 5.852, 16.895], [9.237, 5.56, 19.491], [7.849, 5.573, 22.225], [5.127, 2.069, 22.037], [5.089, 0.32, 23.994], [1.985, 9.433, 20.165], [5.087, 7.326, 23.994], [3.591, 0.177, 20.337], [0.861, 0.615, 16.702], [8.293, 4.839, 15.032], [-0.166, 3.821, 23.986], [8.965, 7.321, 22.512], [4.198, 5.628, 18.758], [0.317, 9.103, 18.778], [8.351, 1.923, 15.271], [2.934, 1.986, 19.434], [2.386, 1.974, 15.59], [6.383, 9.068, 23.619], [9.044, 0.23, 20.378], [2.601, 2.072, 22.234], [5.13, 9.066, 22.036], [8.964, 3.821, 22.511], [-0.165, 0.32, 23.987], [8.882, 7.34, 20.437], [7.851, 9.07, 22.226], [9.236, 4.535, 17.696], [2.744, 9.297, 18.23], [3.713, 7.324, 22.524], [1.134, 8.256, 16.172], [7.531, 7.319, 24.042], [2.276, 3.821, 24.046], [8.938, 7.056, 17.958], [5.088, 3.823, 23.994], [1.144, 2.928, 18.769], [7.528, 3.821, 24.038], [1.126, 9.07, 23.619], [9.176, 3.735, 20.353], [-0.166, 7.321, 23.987], [5.042, 2.85, 18.891], [6.134, 4.126, 16.907], [7.142, 9.243, 16.208], [4.354, 1.998, 15.155], [-0.45, 1.958, 19.796], [-0.123, 5.565, 22.03], [6.125, 0.372, 16.649], [1.127, 5.569, 23.618], [6.383, 5.571, 23.619], [2.966, 7.494, 20.406], [7.004, 5.488, 18.956], [6.457, 7.364, 16.62], [8.964, 0.322, 22.513], [2.599, 9.074, 22.234], [2.275, 0.322, 24.049], [2.6, 5.573, 22.232], [-0.126, 2.069, 22.032], [7.53, 0.32, 24.041], [3.715, 0.322, 22.525], [1.255, 0.797, 19.996], [7.685, 6.3, 13.537], [8.889, 8.982, 19.333], [5.274, 2.081, 16.868], [3.716, 3.824, 22.522], [9.114, 1.536, 18.088], [0.768, 4.374, 17.236], [7.315, 9.271, 18.291], [-0.124, 9.066, 22.032], [7.847, 2.07, 22.225], [1.128, 2.071, 23.618], [2.273, 7.321, 24.047], [2.583, 5.585, 19.966], [2.018, 8.957, 13.771], [0.431, 5.682, 15.723], [9.522, 1.122, 16.473], [5.563, 4.507, 18.568], [2.445, 3.749, 16.422], [0.642, 7.863, 13.712], [3.397, 1.495, 17.5], [4.435, 0.579, 13.009], [8.71, 7.338, 15.103], [3.143, 3.762, 20.44], [0.798, 1.317, 11.8], [0.057, 2.792, 15.942], [1.271, 9.515, 17.322], [7.187, 4.562, 12.668], [5.14, 8.239, 19.005], [3.513, 8.04, 13.995], [5.952, 9.173, 14.351], [9.234, 3.375, 14.851], [0.861, 5.63, 18.979], [2.308, -0.036, 14.578], [-0.004, 7.273, 15.261], [9.021, 9.96, 16.111]]}, "run_times": ["melt and quench of 2 cells with the learned potential PET-MAD, 64 runs (166 atoms): 2,185 to 6,612 s each on 4 vCPUs (AMD EPYC, Intel Xeon).", "r²SCAN relaxation, 128 runs (166 atoms): 106 to 1,053 s each on 16 vCPUs (AMD EPYC, Intel Xeon).", "HSE06 single point, 4 runs (166 atoms): 388 to 528 s each on 16 vCPUs (AMD EPYC)."]}